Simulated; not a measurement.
{"title": "Si₂Cl₆(g) + H* → SiCl₃* + SiHCl₃(g), at a surface Sn atom next to Ge on H-covered Ge(001)-2×1", "sort": "exchange with a surface group", "process": "epitaxy on Ge from the vapour, or its doping, pretreatment or contamination", "equation": "Si₂Cl₆(g) + H* → SiCl₃* + SiHCl₃(g)", "surface": "H-covered Ge(001)-2×1: rows of dimers, eight to a cell. Each dangling bond bears H. The site is the two atoms of one dimer (Sn and Ge), which each bear H. The step takes place at the first of those two atoms. In the equation, * marks a group on the surface.", "molecules": ["hexachlorodisilane"], "series": [{"series": "exchange with a surface group, as the reaction changes (crystal: Ge; face: (001)-2×1; cover of the other sites: H; at a surface Sn atom next to Ge)", "what_changes": "the reaction", "here": "Si₂Cl₆(g) + H* → SiCl₃* + SiHCl₃(g)"}, {"series": "exchange with a surface group, as the site's atoms change (reaction: Si₂Cl₆(g) + H* → SiCl₃* + SiHCl₃(g); crystal: Ge; face: (001)-2×1; cover of the other sites: H)", "what_changes": "the site's atoms", "here": "at a surface Sn atom next to Ge"}], "method": {"slab": "The slab has 7 atomic layers, and was built at the bulk's r²SCAN+rVV10 lattice constants. Its lowest two layers are held, as is the underside's ending of H. The top's reconstruction and cover were chosen, and weren't tested against others. For this record DFT relaxed all but the 64 held atoms of the slab's 160 (SnGe₁₁₁H₄₈), in a periodic cell of 16.00 by 16.00 Å at 90° (2.56 nm²) that is 30 Å high.", "dft": "Plane-wave PAW DFT in our DFT code, with a cutoff of 510 eV (around which the plane waves fade out), the single k-point (0.25, 0.25), Gaussian smearing of 0.02 eV and a dipole correction. Each gas is one molecule in a box, at the same cutoff. Structures were converged on r²SCAN+rVV10's own forces, to 0.03 eV/Å unless a doubt says otherwise, by our optimiser, in which a learned potential only chooses the next point. Each energy is then a single point with a search for lower electronic states, magnetic ones included. The values in HSE06-D3(BJ), rev-vdW-DF2, RPBE and ωB97M-V are such single points on r²SCAN+rVV10's structures, and not those methods' own minima or saddles. RPBE has no dispersion term, so can put a state that dispersion binds, as it does a large adsorbed molecule, far too high.", "search": "Paths were searched with the potential PET-MAD (PET-MAD-S 1.6, learned from r²SCAN without spin), with D3(BJ) added. From 1 choice of reacting atoms it relaxed 112 poses with the bonds half made, tried to climb from 16 of them to saddles, and drove the bonds from 10 other starts, and found 4 paths, repeats included. 3 of the lowest paths were then tried in DFT. The record gives one that runs downhill from the gas if there is one, and otherwise the lowest, preferring those without side reactions. Each saddle has a negative curvature in DFT, and was followed down on both sides. A lower path, or another reaction altogether, may exist. Any barrier between the gas and the path's start wasn't searched for in DFT.", "zero_point_terms": "They are harmonic, from the vibrations of 14 atoms at and around the reacting bonds, with all the others held. Each is for r²SCAN+rVV10's own states, and needn't suit a method whose value is between others.", "warnings": "The optimiser's points go through the program's interface for dynamics, which can warn of a trajectory's energy whenever the search jumps to an unrelated structure. A real change of electronic state at a given structure shows against its single point, and is then listed as a doubt."}, "known_errors": ["This sort of step hasn't been checked against measurements. Where 17 of our saddles' energies from the gas were set against experiments, mostly for small molecules on silicon and metals, r²SCAN+rVV10 was off by 0.38 eV on average (70% of their mean size), and too low in 16. On the same structures the error was 0.30 eV (55%) in rev-vdW-DF2, 0.28 eV (51%) in RPBE.", "In 94 random steps of this kind, a second search with two to four times the tries found a path more than 0.1 eV lower, or one with no barrier, in 6, where barriers averaged 1.0 eV. Six slower ones hadn't ended, and neither search can find a mechanism that wasn't among its routes.", "On our structures, mostly of non-metals, VASP's single points repeated 133 of r²SCAN+rVV10's barriers to 0.008 eV on average (1% of their mean size), and 159 reaction energies to 0.012 eV (1%). A finer k-mesh moved such values by under 0.01 eV on average (under 1%), and by 0.17 eV at most.", "Energies are electronic ones, extrapolated to no smearing, with no zero-point, thermal or entropy terms and no spin–orbit coupling. They hold for this slab and coverage, and the slab's size wasn't varied for this case."], "doubts": ["Some of these results are doubtful; see the notes after them."], "reacting_bonds": {"site_and_mechanism": "the two bonds swap partners", "bonds_to_form": ["Si161–Sn11", "Si162–H159"], "bonds_to_break": ["Si161–Si162", "Sn11–H159"]}, "outcome": "One saddle was found on the path.", "values": [{"quantity": "barrier, for a part of the step", "definition": "The energy of the saddle less that of intermediate 1.", "eV": {"r²SCAN+rVV10": 1.39, "HSE06-D3(BJ)": 1.36, "rev-vdW-DF2": 1.18, "RPBE": 1.46, "ωB97M-V": 1.52}, "agreement": "The slab's 4 methods with dispersion span 0.34 eV, or 24% of r²SCAN+rVV10's value.", "zero_point_term_to_add_eV": {"r²SCAN+rVV10": -0.01}}, {"quantity": "saddle's energy from the gas, for a part of the step", "definition": "The energy of the saddle less that of the reactants apart. It's negative where the saddle lies below the gas's level.", "eV": {"r²SCAN+rVV10": 0.95, "HSE06-D3(BJ)": 0.68, "rev-vdW-DF2": 0.79, "RPBE": 2.01, "ωB97M-V": 0.94}, "agreement": "The slab's 4 methods with dispersion agree on the sign, and span 0.27 eV, or 28% of r²SCAN+rVV10's value. RPBE, without dispersion, has the same sign as r²SCAN+rVV10.", "zero_point_term_to_add_eV": {"r²SCAN+rVV10": 0.02}}, {"quantity": "reverse barrier, for a part of the step", "definition": "The energy of the saddle less that of the path's end.", "eV": {"r²SCAN+rVV10": 1.93, "HSE06-D3(BJ)": 1.95, "rev-vdW-DF2": 1.71, "RPBE": 1.78, "ωB97M-V": 2.14}, "agreement": "The slab's 4 methods with dispersion span 0.43 eV, or 22% of r²SCAN+rVV10's value.", "zero_point_term_to_add_eV": {"r²SCAN+rVV10": -0.05}}, {"quantity": "largest rise", "definition": "Each method's own largest rise from one state to a later one, between the reactants and the products, among the states that it calculated. In r²SCAN+rVV10 it's from intermediate 1 to the saddle.", "eV": {"r²SCAN+rVV10": 1.39, "HSE06-D3(BJ)": 1.36, "rev-vdW-DF2": 1.18, "RPBE": 2.01, "ωB97M-V": 1.52}, "agreement": "The slab's 4 methods with dispersion span 0.34 eV, or 24% of r²SCAN+rVV10's value.", "zero_point_term_to_add_eV": {"r²SCAN+rVV10": -0.01}}, {"quantity": "adsorption energy", "definition": "The energy of intermediate 1 less that of the reactants apart. It's negative where the gas binds, before it reacts. Only places near the reacting sites were searched.", "eV": {"r²SCAN+rVV10": -0.44, "HSE06-D3(BJ)": -0.69, "rev-vdW-DF2": -0.39, "RPBE": 0.55, "ωB97M-V": -0.57}, "agreement": "The slab's 4 methods with dispersion agree on the sign, and span 0.30 eV, or 68% of r²SCAN+rVV10's value. RPBE, without dispersion, has the opposite sign to r²SCAN+rVV10.", "zero_point_term_to_add_eV": {"r²SCAN+rVV10": 0.02}}, {"quantity": "reaction energy", "definition": "The energy of the products apart less that of the reactants apart. It's negative where the step releases energy. The surface after was relaxed from this path's end, and may not be in its lowest form.", "eV": {"r²SCAN+rVV10": -0.66, "HSE06-D3(BJ)": -0.81, "rev-vdW-DF2": -0.65, "RPBE": -0.33, "ωB97M-V": -0.76}, "agreement": "The slab's 4 methods with dispersion agree on the sign, and span 0.16 eV, or 24% of r²SCAN+rVV10's value. RPBE, without dispersion, has the same sign as r²SCAN+rVV10.", "zero_point_term_to_add_eV": {"r²SCAN+rVV10": 0.05}}, {"quantity": "reaction energy before anything leaves", "definition": "The energy of the path's end less that of the reactants apart.", "eV": {"r²SCAN+rVV10": -0.98, "HSE06-D3(BJ)": -1.27, "rev-vdW-DF2": -0.91, "RPBE": 0.22, "ωB97M-V": -1.2}, "agreement": "The slab's 4 methods with dispersion agree on the sign, and span 0.36 eV, or 37% of r²SCAN+rVV10's value. RPBE, without dispersion, has the opposite sign to r²SCAN+rVV10.", "zero_point_term_to_add_eV": {"r²SCAN+rVV10": 0.06}}, {"quantity": "desorption energy of what leaves", "definition": "The energy of the products apart less that of the path's end. It includes the surface's relaxation afterwards, and no barrier to it was searched for.", "eV": {"r²SCAN+rVV10": 0.32, "HSE06-D3(BJ)": 0.46, "rev-vdW-DF2": 0.26, "RPBE": -0.56, "ωB97M-V": 0.44}, "agreement": "The slab's 4 methods with dispersion agree on the sign, and span 0.20 eV, or 62% of r²SCAN+rVV10's value. RPBE, without dispersion, has the opposite sign to r²SCAN+rVV10.", "zero_point_term_to_add_eV": {"r²SCAN+rVV10": -0.02}}], "notes": ["Where two minima follow each other on the path, the saddle between them wasn't located. They can differ in conformation or in bonding.", "The first search's path had its top at +0.95 eV from the reactants apart in r²SCAN+rVV10, and a saddle at which none of the step's bonds was clearly changing. So the search was repeated from another seed. That gave a path whose saddles and end reach +0.95 eV, and whose last energy, with any further reactions, is -0.66 eV. It was less sound or not clearly better, so this record gives the first. The first's last energy is -0.66 eV.", "No rate is given, since the barrier or the vibrations that were calculated don't support one."], "states": {"about": "All of these are r²SCAN+rVV10's, unless a key names another method. An atom's number is its place in the cell, and a bonded neighbour is any atom within about 1.3 times the sum of the covalent radii, which at a saddle can be a mere contact. Energies count from the surface before the step, with any arriving gas far away. An imaginary wavenumber is from DFT's curvature along a direction that the optimiser's model gave, so its size is a lower limit. Stiff vibrations are the harmonic ones above 1300 cm⁻¹, of the atoms around the reacting bonds alone. Bader's charges are left out where their basins were doubtful, and on a slab with covalent bonds between like atoms, where their signs can mislead. Löwdin's are on another scale, and are too positive by the electrons that their orbitals miss, as their mean shows. A slab's gap and edges are those of the whole thin slab at its k-points, surface states and underside included, so they aren't the material's own. Those points omit Γ, so they can overstate even the slab's gap, and serve only to compare states. Where a molecule has no bound empty level, its LUMO is a state of its box. The dipole is the whole cell's, and is positive where its positive end is on top.", "in_order": [{"state": "the surface before the step", "is": "a minimum", "lengths_Å": {"Sn11–H159": 1.72}, "stiff_vibrations_per_cm": [1851, 2051], "bonded_neighbours_Å": {"Sn11": "H159 1.72, Ge23 2.61, Ge27 2.61, Ge12 2.67", "H159": "Sn11 1.72"}, "loewdin_charges_e": {"Sn11": 0.34, "H159": -0.07, "mean of all atoms": 0.03}, "gap_eV": {"r²SCAN+rVV10": 1.78, "HSE06-D3(BJ)": 2.17}, "band_edges_from_the_vacuum_eV": {"r²SCAN+rVV10": {"highest_filled": -5.12, "lowest_empty": -3.34}, "HSE06-D3(BJ)": {"highest_filled": -5.29, "lowest_empty": -3.12}}, "dipole_e_Å": 0.19}, {"state": "the arriving gas", "is": "a molecule of Si₂Cl₆", "lengths_Å": {"Si161–Si162": 2.33}, "bonded_neighbours_Å": {"Si161": "Cl166 2.03, Cl168 2.03, Cl167 2.03, Si162 2.33", "Si162": "Cl163 2.03, Cl164 2.03, Cl165 2.03, Si161 2.33"}, "loewdin_charges_e": {"Si161": 0.91, "Si162": 0.91, "mean of all atoms": 0.08}, "homo_lumo_gap_eV": {"r²SCAN+rVV10": 6.07, "HSE06-D3(BJ)": 6.81}}, {"state": "the path's start", "is": "a minimum", "energy_eV": -0.36, "lengths_Å": {"Si161–Sn11": 4.95, "Si162–H159": 4.25, "Si161–Si162": 2.33, "Sn11–H159": 1.72}}, {"state": "intermediate 1", "is": "a minimum", "energy_eV": -0.44, "lengths_Å": {"Si161–Sn11": 4.13, "Si162–H159": 2.54, "Si161–Si162": 2.36, "Sn11–H159": 1.72}, "stiff_vibrations_per_cm": [1805, 2055], "bonded_neighbours_Å": {"Sn11": "H159 1.72, Ge23 2.60, Ge27 2.60, Ge12 2.66", "H159": "Sn11 1.72", "Si161": "Cl167 2.04, Cl168 2.04, Cl166 2.04, Si162 2.36", "Si162": "Cl163 2.04, Cl165 2.04, Cl164 2.04, Si161 2.36"}, "loewdin_charges_e": {"Sn11": 0.38, "H159": -0.14, "Si161": 0.89, "Si162": 0.89, "mean of all atoms": 0.03}, "gap_eV": {"r²SCAN+rVV10": 1.78, "HSE06-D3(BJ)": 2.17}, "dipole_e_Å": 0.06}, {"state": "the saddle", "is": "a saddle", "energy_eV": 0.95, "lengths_Å": {"Si161–Sn11": 3.98, "Si162–H159": 1.52, "Si161–Si162": 2.41, "Sn11–H159": 2.88}, "angles_deg": {"Si162–Si161–Sn11": 76, "H159–Sn11–Si161": 42, "Si161–Si162–H159": 82, "Sn11–H159–Si162": 138}, "imaginary_wavenumber_per_cm": 38, "stiff_vibrations_per_cm": [1938, 2069], "bonded_neighbours_Å": {"Sn11": "Ge27 2.60, Ge23 2.63, Ge12 2.66, Cl168 2.71", "H159": "Si162 1.52", "Si161": "Cl167 2.05, Cl166 2.08, Cl168 2.20, Si162 2.41", "Si162": "H159 1.52, Cl165 2.09, Cl163 2.10, Cl164 2.16, Si161 2.41"}, "loewdin_charges_e": {"Sn11": 0.48, "H159": -0.15, "Si161": 0.75, "Si162": 0.85, "mean of all atoms": 0.03}, "gap_eV": {"r²SCAN+rVV10": 1.4, "HSE06-D3(BJ)": 1.76}, "dipole_e_Å": -0.68, "other_bonds_since_the_reactants": "Sn11–Cl168 formed"}, {"state": "intermediate 2", "is": "a minimum", "energy_eV": 0.85, "lengths_Å": {"Si161–Sn11": 3.91, "Si162–H159": 1.49, "Si161–Si162": 2.56, "Sn11–H159": 3.77}, "other_bonds_since_the_reactants": "Sn11–Cl168 formed"}, {"state": "the path's end", "is": "a minimum", "energy_eV": -0.98, "lengths_Å": {"Si161–Sn11": 2.57, "Si162–H159": 1.46, "Si161–Si162": 5.0, "Sn11–H159": 5.59}, "stiff_vibrations_per_cm": [2056, 2313], "bonded_neighbours_Å": {"Sn11": "Si161 2.57, Ge23 2.62, Ge27 2.62, Ge12 2.67", "H159": "Si162 1.46", "Si161": "Cl166 2.05, Cl167 2.05, Cl168 2.06, Sn11 2.57", "Si162": "H159 1.46, Cl165 2.03, Cl164 2.04, Cl163 2.04"}, "loewdin_charges_e": {"Sn11": 0.19, "H159": -0.07, "Si161": 0.87, "Si162": 1.06, "mean of all atoms": 0.03}, "gap_eV": {"r²SCAN+rVV10": 1.78, "HSE06-D3(BJ)": 2.17}, "dipole_e_Å": 0.03}, {"state": "the surface after the step", "is": "a minimum", "lengths_Å": {"Si161–Sn11": 2.57}, "stiff_vibrations_per_cm": [2056], "bonded_neighbours_Å": {"Sn11": "Si161 2.57, Ge27 2.61, Ge23 2.61, Ge12 2.67", "Si161": "Cl168 2.05, Cl167 2.05, Cl166 2.06, Sn11 2.57"}, "loewdin_charges_e": {"Sn11": 0.19, "Si161": 0.88, "mean of all atoms": 0.03}, "gap_eV": {"r²SCAN+rVV10": 1.77, "HSE06-D3(BJ)": 2.16}, "band_edges_from_the_vacuum_eV": {"r²SCAN+rVV10": {"highest_filled": -5.26, "lowest_empty": -3.49}, "HSE06-D3(BJ)": {"highest_filled": -5.44, "lowest_empty": -3.28}}, "dipole_e_Å": -0.01}, {"state": "the leaving gas", "is": "a molecule of SiHCl₃", "lengths_Å": {"Si162–H159": 1.47}, "stiff_vibrations_per_cm": [2303], "bonded_neighbours_Å": {"H159": "Si162 1.47", "Si162": "H159 1.47, Cl164 2.03, Cl163 2.03, Cl165 2.03"}, "loewdin_charges_e": {"H159": -0.08, "Si162": 1.09, "mean of all atoms": 0.07}, "homo_lumo_gap_eV": {"r²SCAN+rVV10": 7.45, "HSE06-D3(BJ)": 8.21}}]}, "structures": {"about": "Positions in Å of the reacting groups and the atoms that hold them, with the vacuum along +z. The slab is periodic in its plane, so two bonded atoms may be printed a cell apart. The minima and saddles are r²SCAN+rVV10's.", "the path's start": "Sn11 8.73 8.01 15.55; Ge12 11.39 8.00 15.40; Ge23 8.09 5.93 14.09; Ge27 8.09 10.07 14.08; H159 8.09 8.01 17.14; Si161 9.85 9.00 20.26; Si162 10.92 6.93 20.13; Cl163 10.67 5.97 21.90; Cl164 10.11 5.81 18.63; Cl165 12.90 7.21 19.77; Cl166 7.84 8.72 20.33; Cl167 10.48 9.93 21.96; Cl168 10.32 10.16 18.65", "the saddle": "Sn11 8.86 8.01 15.35; Ge12 11.52 8.00 15.34; Ge23 8.06 5.83 14.12; Ge27 8.07 10.14 14.06; H159 6.71 6.95 16.95; Si161 7.00 8.89 18.76; Si162 6.46 6.57 18.39; Cl163 4.63 6.90 19.36; Cl164 5.95 4.56 17.78; Cl165 8.13 6.00 19.51; Cl166 5.91 10.16 17.53; Cl167 7.29 9.87 20.54; Cl168 9.00 9.06 17.85", "the path's end": "Sn11 8.78 8.00 15.52; Ge12 11.44 8.00 15.37; Ge23 8.09 5.91 14.11; Ge27 8.10 10.08 14.07; H159 7.43 4.03 19.21; Si161 8.34 8.44 18.02; Si162 6.12 3.99 18.55; Cl163 5.93 5.60 17.32; Cl164 5.97 2.26 17.48; Cl165 4.64 4.05 19.93; Cl166 6.44 9.10 18.42; Cl167 8.76 6.85 19.24; Cl168 9.64 9.94 18.57"}, "notes_on_the_results": {"doubts": ["Si161–Si162 parted between intermediate 2 and the path's end, where no saddle was located, so the saddles given are those of other parts of the step.", "Another proposed path, which might be lower, came to nothing in DFT. A fragment took another site first.", "At the saddle none of the step's own bonds is clearly forming or breaking: each is either well beyond a bond's length or little changed by the unstable mode, in which Cl164 moves most. So it's either a very loose saddle or that of another motion on the way, such as a group's turning. Values that rest on it are this path's, and a better path may lie lower."]}, "run_times": ["relaxations with the learned potential PET-MAD and D3(BJ) (160 atoms): 27 s on 8 vCPUs (AMD EPYC).", "search for the step's paths with the learned potential PET-MAD and D3(BJ), 2 runs (168 atoms): 3,529 to 12,379 s each on 16 vCPUs (AMD EPYC).", "r²SCAN+rVV10 relaxation in our DFT code, with the learned potential PET-MAD choosing the steps, 8 runs (160 to 168 atoms): 110 to 783 s each on 16 vCPUs (AMD EPYC, Intel Xeon).", "r²SCAN+rVV10 single point in our DFT code, with a search for lower electronic states, 19 runs (160 to 168 atoms): 295 to 963 s each on 16 vCPUs (AMD EPYC, AMD EPYC 9755, Intel Xeon, Intel Xeon 6975P-C).", "r²SCAN+rVV10 relaxation of a molecule in our DFT code, with the learned potential PET-MAD choosing the steps, 3 runs (5 to 8 atoms): 15 to 27 s each on 8 vCPUs (AMD EPYC, Intel Xeon).", "r²SCAN+rVV10 single point of a molecule in our DFT code, with a search for lower electronic states, 3 runs (5 to 8 atoms): 18 to 36 s each on 8 vCPUs (AMD EPYC, AMD EPYC 9755).", "r²SCAN+rVV10 search for saddles and their ends in our DFT code, with the learned potential PET-MAD choosing the steps, 2 runs (168 atoms): 23,416 to 47,887 s each on 16 vCPUs (AMD EPYC, Intel Xeon).", "rev-vdW-DF2 single point of a molecule in our DFT code, with a search for lower electronic states, 3 runs (5 to 8 atoms): 18 to 57 s each on 8 vCPUs (AMD EPYC, Intel Xeon).", "RPBE single point of a molecule in our DFT code, with a search for lower electronic states, 3 runs (5 to 8 atoms): 8 to 11 s each on 8 vCPUs (AMD EPYC, AMD EPYC 9755).", "HSE06-D3(BJ) single point of a molecule in our DFT code, with a search for lower electronic states, 3 runs (5 to 8 atoms): 19 to 63 s each on 8 vCPUs (AMD EPYC, Intel Xeon).", "ωB97M-V single point of a molecule in our DFT code, with a search for lower electronic states, 3 runs (5 to 8 atoms): 60 to 173 s each on 8 vCPUs (AMD EPYC, Intel Xeon).", "rev-vdW-DF2 single point in our DFT code, with a search for lower electronic states (160 atoms): 808 s on 16 vCPUs (Intel Xeon).", "RPBE single point in our DFT code, with a search for lower electronic states (160 atoms): 200 s on 16 vCPUs (AMD EPYC).", "HSE06-D3(BJ) single point in our DFT code, with a search for lower electronic states (160 atoms): 50 s on one H100.", "ωB97M-V single point in our DFT code, with a search for lower electronic states (160 atoms): 140 s on one H100.", "rev-vdW-DF2 single points on 4 structures in our DFT code, with a search for lower electronic states (168 atoms): 2,653 s on 16 vCPUs (Intel Xeon).", "RPBE single points on 4 structures in our DFT code, with a search for lower electronic states (168 atoms): 1,334 s on 16 vCPUs (AMD EPYC 9755).", "HSE06-D3(BJ) single points on 4 structures in our DFT code, with a search for lower electronic states (168 atoms): 191 s on one H100.", "ωB97M-V single points on 4 structures in our DFT code, with a search for lower electronic states (168 atoms): 592 s on one H100.", "r²SCAN+rVV10 force constants by finite differences in our DFT code, 10 runs (160 to 168 atoms): 1,696 to 7,123 s each on 16 vCPUs (AMD EPYC, AMD EPYC 9755, Intel Xeon, Intel Xeon 6975P-C).", "r²SCAN+rVV10 force constants by finite differences in our DFT code, 3 runs (5 to 8 atoms): 71 to 172 s each on 8 vCPUs (AMD EPYC, Intel Xeon).", "rev-vdW-DF2 single points on 5 structures in our DFT code, with a search for lower electronic states (168 atoms): 2,254 s on 16 vCPUs (AMD EPYC 9755).", "RPBE single points on 5 structures in our DFT code, with a search for lower electronic states (168 atoms): 1,943 s on 16 vCPUs (AMD EPYC 9755).", "HSE06-D3(BJ) single points on 5 structures in our DFT code, with a search for lower electronic states (168 atoms): 243 s on one H100.", "ωB97M-V single points on 5 structures in our DFT code, with a search for lower electronic states (168 atoms): 751 s on one H100."]}